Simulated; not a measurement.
{"formula": "Rb3PO3S", "space_group": "R3c", "property": "refractive index and optical absorption", "method": {"name": "r²SCAN by independent particles, moved to HSE06's gap, without excitons, local fields, phonons or spin–orbit coupling", "program": "dft", "known_error": "In our tests on 54 crystals with direct gaps over 1.2 eV, it missed the refractive index measured below the gap by 3% on average, while Abbe numbers were about a quarter too high, and absorption near the edge was often only half the measured."}, "notes": ["The remaining notes are on the crystal's structure and ground state.", "The gap in r²SCAN is typically 20 to 30% too narrow, by our tests."], "structure": {"cell": {"a": 9.686, "c": 13.664}, "sites": [["Rb", "18b", 0.0007, 0.3077, 0], ["P", "6a", 0, 0, 0.2892], ["O", "18b", 0.0094, 0.1559, 0.8225], ["S", "6a", 0, 0, 0.1338]], "relaxed_in": "r²SCAN", "starting_structure": "a calculated one, made by putting other elements into a structure from the Materials Project or the Crystallography Open Database and relaxing it with the learned potential PET-OMat"}, "values": {"refractive_index_at_long_wavelengths": 1.65, "electronic_permittivity": 2.72, "refractive_index_at_589_nm": 1.67, "refractive_index_at_589_nm_by_polarisation": {"across c": 1.65, "along c": 1.71}, "birefringence_at_long_wavelengths": 0.055, "birefringence_at_589_nm": 0.061, "abbe_number": 39, "onset_of_direct_absorption_at_1_per_μm_eV": 4.94, "onset_above_band_gap_eV": 0.27, "onset_of_direct_absorption_at_10_per_μm_eV": 6.01, "direct_absorption_at_589_nm_per_μm": 0, "efficiency_of_an_ideal_solar_cell_0.5_μm_thick_by_direct_absorption_percent": 0.0}, "ground_state": {"method": "r²SCAN", "program": "dft", "energy_above_hull_meV_per_atom": 22, "magnetic_order": "none"}, "notes_on_the_results": {"notes": ["Every transition is moved up by 0.70 eV, which makes the least direct gap 4.67 eV, as in HSE06. That is also its band gap.", "The transition across r²SCAN's least direct gap, at Γ, is weak: its Kane energy 2|p|²/m is 0.23 eV, as a mean over polarisations (0.34 across c and 0.00 along c). That is summed over the 2 transitions within about 0.03 eV of the lowest. The first transition at that point whose mean Kane energy is 1 eV or more lies 1.07 eV higher.", "Some polarisation reaches 1 per μm at 4.90 eV, and at 5.72 eV all of them do, a spread of 0.82 eV. By axis, it is first reached at 4.90 eV across c and 5.72 eV along c.", "Up to 12 eV, the mean ε₂, smoothed by 0.1 eV, has 6 peaks, of which the lowest in energy and the most prominent are 1.9 at 6.5 eV, 2.5 at 7.1 eV, 2.8 at 8.0 eV and 2.7 at 8.9 eV.", "The onsets share the error of HSE06's gap. In our tests on crystals other than halides to which it gave 4 to 6 eV, HSE06 missed 14 measured band gaps by 0.4 eV on average, nearly always too narrow, and 28 edges of absorption by as much, either way.", "The remaining notes are on the crystal's structure and ground state.", "The crystal lies 22 meV per atom above another structure of this formula, one built by analogy with a form of K₃PO₃S, in space group P2_1/m."]}, "run_times": {"this_property": ["HSE06 single point with band energies (16 atoms, 3×3×3 k-mesh, bands at 3 k-points): 19 s on 16 vCPUs (AMD EPYC).", "r²SCAN single point with independent-particle optics (16 atoms, 50 k-points, 125 bands, k·p interpolation between the k-points): 73 s on 4 vCPUs (Intel Xeon).", "r²SCAN single point with independent-particle optics (16 atoms, 50 k-points, 1 k-point for the optics, 36 empty bands): 34 s on 4 vCPUs (Intel Xeon).", "Together these used 12 vCPU-minutes."]}}